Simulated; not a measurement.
{"formula": "TmZrSb", "space_group": "I4/mmm", "property": "electric field gradients and quadrupole couplings", "method": {"name": "r²SCAN", "program": "our DFT code", "known_error": "In our tests on 74 crystals, none a known magnet or with a U, 83 quadrupole couplings lay typically 10% from the measured ones, but small ones can be far off, and in four salts with nearly degenerate d orbitals Fe's Mössbauer splittings were mostly 1.6 to 3 times too large."}, "notes": ["The gradients are for atoms at rest. Vzz is the tensor's principal value of largest size. A coupling is the size of eQVzz/h, for the isotope's tabulated quadrupole moment Q (Stone, IAEA, INDC(NDS)-0833, 2021).", "Spin–orbit coupling is left out, which can move the gradients at and beside Sb. In our tests it moved some heavy elements' by next to nothing, and Bi's in Bi₂Se₃ by over half.", "The gradients are those of the magnetic state, whose order, uneven filling of the orbitals or slight distortion can give a site a gradient or an asymmetry that the structure's symmetry forbids. Where it makes a site's atoms differ, the largest is given. An NQR line leaves out the hyperfine field of that order, which would split it.", "In our tests on five metals of lanthanides with 4f in the core, each relaxed in both codes, our DFT code's and VASP's gradients at atoms other than the lanthanide and Pt differed by up to a quarter, and small ones and their asymmetries by more.", "Any hyperfine field from the 4f moments of Tm is left out.", "The remaining notes are on the crystal's structure and ground state.", "Tm is calculated as trivalent, with its 4f electrons held in the core, so their moment and levels are left out. Its PAW file is pslibrary's, regenerated with an added f projector that was set by agreement with VASP.", "The ground state's values with spin–orbit coupling are our DFT code's without it, plus the changes that VASP finds in r²SCAN, since our DFT code can't add it with our PAW files that hold 4f electrons in the core."], "caution": "Some of these results are doubtful; see the notes after them.", "values": {"sites": {"Tm": {"Vzz_1e21_V_per_m2": null}, "Zr": {"Vzz_1e21_V_per_m2": -2.78, "asymmetry": 0.5, "isotope": "91Zr", "quadrupole_coupling_size_MHz": 11.8, "highest_NQR_line_MHz": 3.39}, "Sb": {"Vzz_1e21_V_per_m2": 1.78, "asymmetry": 0.0, "Vzz_axis": "along c (towards a neighbouring Tm)", "isotope": "121Sb", "quadrupole_coupling_size_MHz": 23.3, "highest_NQR_line_MHz": 7.0}}}, "structure": {"cell": {"a": 4.247, "c": 16.414}, "sites": [["Tm", "4e", 0, 0, 0.1758], ["Zr", "4c", 0, 0.5, 0], ["Sb", "4e", 0, 0, 0.3648]], "relaxed_in": "r²SCAN", "starting_structure": "a calculated one from the Materials Project"}, "ground_state": {"method": "r²SCAN", "program": "our DFT code", "energy_above_hull_meV_per_atom": 0, "magnetic_order_without_4f_moments": "ferromagnetic", "kind_of_order_is_decided_in_this_method": false}, "notes_on_the_results": {"notes": ["In 10²¹ V/m², Vzz comes out as −9.81 (asymmetry 0.00) at Tm. That isn't given as a value, since the 4f electrons are frozen as a round shell, which leaves out their own gradient.", "By Löwdin's projections, Sb's p orbital along the axis of Vzz holds 1.28 electrons, and the two across it 1.27 each on average. These counts move charge from anions to cations, so they compare only between sites with like neighbours, and to about 0.03 electron. In our tests an imbalance of under 0.2 electron followed the gradient poorly.", "At Zr, a coarser mesh of k-points may change the gradient by up to a quarter, or by 0.04 × 10²¹ V/m² where it is small.", "The remaining notes are on the crystal's structure and ground state.", "The magnetic order is undecided, since the lowest states are too close to rank with confidence. DFT often gives a metal weak moments, outside its 4f shells, that the real one lacks, so this one's may not be real."]}, "run_times": {"this_property": ["Our DFT code, r²SCAN single point with electric field gradients, 2 runs (6 atoms, spin-polarised): 31 s (1,600 k-points) and 52 s (2,700 k-points) on 16 vCPUs (AMD EPYC).", "Our DFT code, r²SCAN single point (6 atoms, 576 k-points, spin-polarised): 49 s on 4 vCPUs (AMD EPYC).", "Together these used 25 vCPU-minutes."]}}